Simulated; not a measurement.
{"formula": "NH6PO4", "space_group": "I-42d", "property": "effective masses", "method": {"name": "r²SCAN without spin–orbit coupling or phonons, as the bare bands' conductivity masses, averaged over each edge's carriers at 300 K", "program": "The DFT code and BoltzTraP2 26.3.1", "known_error": "We have no test on bands as narrow as its holes', whose masses depend strongly on the functional, and whose real carriers often hop as small polarons, while in our tests the electrons' masses of 12 semiconductors were 8% off HSE06's."}, "notes": ["A carrier's mass is the harmonic mean over directions.", "The distance to the next band is the least at one k-point, among the states within 0.1 eV of the edge.", "Coordinates of k are in the reciprocal axes of the conventional cell.", "The remaining notes are on the crystal's structure and ground state.", "The gap in r²SCAN is typically 20 to 30% too narrow, by our tests."], "structure": {"cell": {"a": 7.371, "c": 7.633}, "sites": [["N", "4a", 0, 0, 0], ["H", "8d", 0.3551, 0.25, 0.125], ["H", "16e", -0.1136, 0.5185, 0.1736], ["P", "4b", 0, 0, 0.5], ["O", "16e", 0.0881, 0.6493, 0.8632]], "relaxed_in": "r²SCAN", "starting_structure": "a calculated one from the Materials Project"}, "values": {"electron_mass_mₑ": 0.52, "electron_masses_by_direction_mₑ": {"in the ab plane": 0.51, "along c": 0.54}, "electron_density_of_states_mass_mₑ": 0.52, "effective_density_of_conduction_states_at_300_K_per_cm3": 9.4e+18, "conduction_bottom_at": "Γ", "distance_to_the_next_conduction_band_eV": 3.2, "hole_mass_mₑ": 12, "hole_masses_by_direction_mₑ": {"in the ab plane": 9.4, "along c": 23}, "hole_density_of_states_mass_mₑ": 19, "effective_density_of_valence_states_at_300_K_per_cm3": 2.1e+21, "valence_top_at": "near k = (0.35, 0.35, 0.02)", "distance_to_the_next_valence_band_eV": 0.0}, "ground_state": {"method": "r²SCAN", "program": "dft", "energy_above_hull_meV_per_atom": 6, "magnetic_order": "none"}, "notes_on_the_results": {"notes": ["The remaining notes are on the crystal's structure and ground state.", "The crystal lies 6 meV per atom above another structure of this formula, one from the Materials Project in space group Fdd2, made of separate H₂PO₄ and NH₄ groups."]}, "run_times": {"this_property": ["r²SCAN single point with band energies, 2 runs (24 atoms, 45 k-points): 8 s (bands at 1 k-point) and 13 s (bands at 36 k-points) on 4 vCPUs (AMD EPYC).", "r²SCAN single point with band energies, 4 runs (24 atoms, 45 k-points): from 10 s (bands at 76 k-points) to 25 s (bands at 320 k-points) on 16 vCPUs (AMD EPYC), summing to 71 s.", "BoltzTraP2, band interpolation and Boltzmann transport (24 atoms, 6 bands, 257 irreducible k-points): 5 s on 4 vCPUs (AMD EPYC).", "Together these used 21 vCPU-minutes."]}}